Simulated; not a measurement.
{"formula": "In2Te3", "space_group": "P-3m1", "property": "plasma frequency and Fermi velocity", "method": {"name": "r²SCAN+rVV10", "program": "The DFT code and BoltzTraP2 26.3.1", "known_error": "In our tests on 28 metals, its plasma frequencies missed the measured ones by 13% in the median and were mostly too high, most of all in the magnets Fe and FeSn, at 1.7 and 2.6 times the measured."}, "notes": ["BoltzTraP2 interpolated the bands from 168 irreducible k-points. The sums over the Fermi surface are at 300 K, without spin–orbit coupling. The plasma frequency is Drude's, unscreened. All electrons are taken to have one mean free path λ, which isn't calculated. Correlations that make electrons heavier are left out."], "caution": "The crystal's structure or ground state is in some doubt; see the notes after the results.", "structure": {"cell": {"a": 4.254, "c": 10.039}, "sites": [["In", "2d", "1/3", "2/3", 0.1958], ["Te", "1a", 0, 0, 0], ["Te", "2d", "1/3", "2/3", 0.6558]], "relaxed_in": "r²SCAN+rVV10", "starting_structure": "a calculated one from the Alexandria database"}, "values": {"plasma_frequency_eV": 2.75, "rms_fermi_velocity_1e5_m_per_s": 4.96, "resistivity_times_mean_free_path_1e-16_ohm_m2": 35.7, "lowest_plasma_frequency_eV": 2.54, "highest_plasma_frequency_eV": 3.13, "resistivity_times_mean_free_path_along_best_axis_1e-16_ohm_m2": 24.4, "resistivity_times_mean_free_path_along_worst_axis_1e-16_ohm_m2": 46.6}, "ground_state": {"method": "r²SCAN+rVV10", "program": "dft", "energy_above_hull_meV_per_atom": 63, "magnetic_order": "none"}, "notes_on_the_results": {"notes": ["The plasma frequency is 2.54 eV in the ab plane and 3.13 along c, with a root mean square of 2.75. On their own k-mesh, these sums have 0.37 states per eV and atom at the Fermi level.", "The resistivity times λ is 46.6 × 10⁻¹⁶ Ω m² in the ab plane and 24.4 along c, with a harmonic mean of 35.7.", "The remaining notes are on the crystal's structure and ground state.", "The crystal lies 63 meV per atom above another structure of this formula, one from our own calculations in space group Cc."]}, "run_times": {"this_property": ["r²SCAN+rVV10 single point with band energies (5 atoms, 324 k-points, bands at 68 k-points): 17 s on 4 vCPUs (Intel Xeon).", "r²SCAN+rVV10 single point with band energies, 2 runs (5 atoms, 324 k-points): 7 s (bands at 168 k-points) and 14 s (bands at 320 k-points) on 16 vCPUs (Intel Xeon).", "BoltzTraP2, band interpolation and Boltzmann transport, 2 runs (5 atoms, 5 bands): 4 s (68 irreducible k-points) and 4 s (168 irreducible k-points) on 4 vCPUs (AMD EPYC).", "Together these used 7.3 vCPU-minutes."]}}